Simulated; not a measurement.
{"series": "Permittivity and gap: rutile TiO₂ with 1 Al for Ti and 1 M for Ti in 16 formula units, in the lowest arrangement found, stress-free", "what_changes": "M", "about": "These values are gathered from the members' own records, and the series may have further members that aren't given here. A pair of members is compared in the methods that have both. The methods disagree on it if two put it in opposite orders, each by more than any stated margin, and it's otherwise too close to tell if one is within that margin. Signs are counted likewise. A percentage is null where the mean size is within the margin. Agreement between methods doesn't show that they're right.", "quantities": [{"quantity": "1000 over the mean static permittivity", "methods_and_checks": ["DFT in VASP at 0 K, in small ordered cells, from structures that the learned potential PET-MAD proposed. Each functional has its own relaxations. A ferroelectric cell's permittivity is that of one frozen domain. So a dopant or strain that makes it more polar can lower it here, and yet raise it at room temperature, by bringing the Curie point nearer. No such permittivity has a check against measurements. Of the checks against measurements that bear on such cells, r²SCAN+rVV10 passed 1 and missed 3, as the members' records say. It missed the check of changes with doping and alloying. A doped cell is one arrangement in one shape of cell, either of which can decide the sign of a change. Undoped rutile TiO₂ is much too soft here. Its permittivity in r²SCAN+rVV10 is about 270 along a and 440 along c, against a measured 90 and 167 at room temperature, and 115 and 251 at 4 K (Samara and Peercy). So it probably turns polar too readily with strain or dopants. In PBEsol even the stress-free crystal distorts, by its vibration at (½, ½, ¼), which the real one doesn't."], "members": [{"member": "P", "note": "By formal charges, its ions' shifts give a polarisation in µC/cm² of 15.9 in r²SCAN+rVV10, 14.9 in PBEsol and 15.9 in the LDA. Its own record lists a doubt.", "r²SCAN+rVV10": 7.6, "PBEsol": 6.4, "LDA": 9.5}, {"member": "Sb", "note": "By formal charges, its ions' shifts give a polarisation in µC/cm² of 1.4 in r²SCAN+rVV10, 1.2 in PBEsol and 1.3 in the LDA. Its own record lists a doubt.", "r²SCAN+rVV10": 4.9, "PBEsol": 2.3, "LDA": 6.0}, {"member": "Ta", "note": "Its own record lists a doubt.", "r²SCAN+rVV10": 4.6, "PBEsol": 2.4, "LDA": 5.6}, {"member": "V", "note": "By formal charges, its ions' shifts give a polarisation in µC/cm² of 8.6 in r²SCAN+rVV10, 10 in PBEsol and 8 in the LDA. Its own record lists a doubt.", "r²SCAN+rVV10": 6.5, "PBEsol": 4.6, "LDA": 6.6}], "agreement": {"margin": 0.3, "all methods": {"on_each_member's_sign": {"agree": 4, "disagree": 0}, "on_each_pair's_order": {"agree": 5, "disagree": 0, "too_close_to_tell": 1}}, "PBEsol against r²SCAN+rVV10": {"on_each_member's_sign": {"agree": 4, "disagree": 0}, "on_each_pair's_order": {"agree": 5, "disagree": 0, "too_close_to_tell": 1}, "mean_difference": -1.98, "mean_absolute_difference_as_percent_of_the_mean_size": 33.5, "mean_absolute_difference_in_changes_between_members_as_percent_of_their_mean_size": 42.5}, "LDA against r²SCAN+rVV10": {"on_each_member's_sign": {"agree": 4, "disagree": 0}, "on_each_pair's_order": {"agree": 5, "disagree": 0, "too_close_to_tell": 1}, "mean_difference": 1.02, "mean_absolute_difference_as_percent_of_the_mean_size": 17.4, "mean_absolute_difference_in_changes_between_members_as_percent_of_their_mean_size": 51.9}}}, {"quantity": "the permittivity between fields of ±1 MV/cm along the most polarisable axis", "methods_and_checks": ["DFT in VASP at 0 K, in small ordered cells, from structures that the learned potential PET-MAD proposed. Each functional has its own relaxations. Of the checks against measurements that bear on such cells, r²SCAN+rVV10 passed none and missed 1, as the members' records say. A doped cell is one arrangement in one shape of cell, either of which can decide the sign of a change."], "members": [{"member": "P", "note": "Its own record lists a doubt.", "r²SCAN+rVV10": 127.0, "PBEsol": 163.0, "LDA": 116.0}, {"member": "Sb", "note": "Its own record lists a doubt.", "r²SCAN+rVV10": 212.0, "PBEsol": 289.0, "LDA": 192.0}, {"member": "Ta", "note": "Its own record lists a doubt.", "r²SCAN+rVV10": 213.0, "PBEsol": 284.0, "LDA": 193.0}, {"member": "V", "note": "Its own record lists a doubt.", "r²SCAN+rVV10": 168.0, "PBEsol": 220.0, "LDA": 161.0}], "agreement": {"margin": 5.8, "all methods": {"on_each_member's_sign": {"agree": 4, "disagree": 0}, "on_each_pair's_order": {"agree": 5, "disagree": 0, "too_close_to_tell": 1}}, "PBEsol against r²SCAN+rVV10": {"on_each_member's_sign": {"agree": 4, "disagree": 0}, "on_each_pair's_order": {"agree": 5, "disagree": 0, "too_close_to_tell": 1}, "mean_difference": 59.0, "mean_absolute_difference_as_percent_of_the_mean_size": 32.8, "mean_absolute_difference_in_changes_between_members_as_percent_of_their_mean_size": 47.0}, "LDA against r²SCAN+rVV10": {"on_each_member's_sign": {"agree": 4, "disagree": 0}, "on_each_pair's_order": {"agree": 5, "disagree": 0, "too_close_to_tell": 1}, "mean_difference": -14.5, "mean_absolute_difference_as_percent_of_the_mean_size": 8.1, "mean_absolute_difference_in_changes_between_members_as_percent_of_their_mean_size": 15.9}}}, {"quantity": "the gap, in eV", "methods_and_checks": ["DFT in VASP at 0 K, in small ordered cells, from structures that the learned potential PET-MAD proposed. Each functional has its own relaxations, but for the hybrids and any G₀W₀, which are on the r²SCAN+rVV10 structures. Of the checks against measurements that bear on such cells, HSE06 passed 1 and missed none, as the members' records say. A doped cell is one arrangement in one shape of cell, either of which can decide the sign of a change."], "members": [{"member": "P", "note": "Its own record lists a doubt.", "r²SCAN+rVV10": 2.34, "PBEsol": 2.01, "LDA": 1.94, "HSE06": 3.54, "dielectric-dependent hybrid": 3.33}, {"member": "Sb", "note": "Its own record lists a doubt.", "r²SCAN+rVV10": 2.17, "PBEsol": 1.78, "LDA": 1.76, "HSE06": 3.35, "dielectric-dependent hybrid": 3.04}, {"member": "Ta", "note": "Its own record lists a doubt.", "r²SCAN+rVV10": 2.23, "PBEsol": 1.87, "LDA": 1.86, "HSE06": 3.42, "dielectric-dependent hybrid": 3.09}, {"member": "V", "note": "Its own record lists a doubt.", "r²SCAN+rVV10": 1.89, "PBEsol": 1.66, "LDA": 1.59, "HSE06": 3.03, "dielectric-dependent hybrid": 2.78}], "agreement": {"margin": 0.02, "all methods": {"on_each_member's_sign": {"agree": 4, "disagree": 0}, "on_each_pair's_order": {"agree": 6, "disagree": 0}}, "PBEsol against r²SCAN+rVV10": {"on_each_member's_sign": {"agree": 4, "disagree": 0}, "on_each_pair's_order": {"agree": 6, "disagree": 0}, "mean_difference": -0.327, "mean_absolute_difference_as_percent_of_the_mean_size": 15.2, "mean_absolute_difference_in_changes_between_members_as_percent_of_their_mean_size": 36.2}, "LDA against r²SCAN+rVV10": {"on_each_member's_sign": {"agree": 4, "disagree": 0}, "on_each_pair's_order": {"agree": 6, "disagree": 0}, "mean_difference": -0.37, "mean_absolute_difference_as_percent_of_the_mean_size": 17.1, "mean_absolute_difference_in_changes_between_members_as_percent_of_their_mean_size": 25.5}, "HSE06 against r²SCAN+rVV10": {"on_each_member's_sign": {"agree": 4, "disagree": 0}, "on_each_pair's_order": {"agree": 6, "disagree": 0}, "mean_difference": 1.18, "mean_absolute_difference_as_percent_of_the_mean_size": 54.6, "mean_absolute_difference_in_changes_between_members_as_percent_of_their_mean_size": 13.5}, "dielectric-dependent hybrid against r²SCAN+rVV10": {"on_each_member's_sign": {"agree": 4, "disagree": 0}, "on_each_pair's_order": {"agree": 6, "disagree": 0}, "mean_difference": 0.903, "mean_absolute_difference_as_percent_of_the_mean_size": 41.8, "mean_absolute_difference_in_changes_between_members_as_percent_of_their_mean_size": 29.1}}}]}